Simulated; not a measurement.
{"formula": "EuMn2GeN", "space_group": "Cmcm", "property": "electric field gradients and quadrupole couplings", "method": {"name": "r²SCAN", "program": "dft", "known_error": "In our tests on 74 crystals, none a known magnet or with a U, 83 quadrupole couplings lay typically 10% from the measured ones, but small ones can be far off, and in four salts with nearly degenerate d orbitals Fe's Mössbauer splittings were mostly 1.6 to 3 times too large."}, "notes": ["The gradients are for atoms at rest. Vzz is the tensor's principal value of largest size. A coupling is the size of eQVzz/h, for the isotope's tabulated quadrupole moment Q (Stone, IAEA, INDC(NDS)-0833, 2021).", "Spin–orbit coupling is left out, which can move the gradients at and beside Eu. In our tests it moved some heavy elements' by next to nothing, and Bi's in Bi₂Se₃ by over half.", "We haven't compared a gradient at Eu with measurement, so the known error doesn't cover it.", "The remaining notes are on the crystal's structure and ground state.", "r²SCAN puts Eu's filled 4f levels too high, which narrows the gap of a compound of divalent Eu or closes it, and its volume can be 5% too small. It also binds trivalent Eu too weakly, by about 0.6 eV for each Eu atom beyond its usual error, in our test against measurement.", "r²SCAN can give a metal moments that are too large, or that the real one lacks, and can choose the wrong order.", "r²SCAN's large moments on Mn made several metals' volumes over 5% too large in our tests."], "caution": "Some of these results are doubtful; see the notes after them.", "structure": {"cell": {"a": 3.741, "b": 11.432, "c": 7.456}, "sites": [["Eu", "4c", 0, 0.46, 0.25], ["Mn", "8f", 0, 0.1612, 0.0509], ["Ge", "4c", 0, 0.7342, 0.25], ["N", "4a", 0, 0, 0]], "relaxed_in": "r²SCAN", "starting_structure": "a guess, made by putting other elements into another crystal's structure, and relaxing or resizing it with learned potentials"}, "values": {"sites": {"Eu": {"Vzz_1e21_V_per_m2": 7.8, "asymmetry": 0.33, "isotope": "151Eu", "quadrupole_coupling_size_MHz": 170, "highest_NQR_line_MHz": 50.1}, "Mn": {"Vzz_1e21_V_per_m2": -5.73, "asymmetry": 0.89, "Vzz_axis": "towards a neighbouring N", "isotope": "55Mn", "quadrupole_coupling_size_MHz": 45.8, "highest_NQR_line_MHz": 12.3}, "Ge": {"Vzz_1e21_V_per_m2": -1.93, "asymmetry": 0.6, "isotope": "73Ge", "quadrupole_coupling_size_MHz": 9.13, "highest_NQR_line_MHz": 1.48}, "N": {"Vzz_1e21_V_per_m2": -1.4, "asymmetry": 0.02, "isotope": "14N", "quadrupole_coupling_size_MHz": 0.691, "highest_NQR_line_MHz": 0.522}}}, "ground_state": {"method": "r²SCAN", "program": "dft", "energy_above_hull_meV_per_atom": 0, "magnetic_order": "ferrimagnetic"}, "notes_on_the_results": {"notes": ["By Löwdin's projections, Mn's d orbitals hold 5.56 electrons, and dxy + dx²−y² − (dxz + dyz)/2 − dz² is +0.04, with z along the axis of Vzz. These counts move charge from anions to cations, so they compare only between sites with like neighbours, and to about 0.03 electron. A positive imbalance makes Vzz more positive, but uneven p orbitals, which aren't counted, often outweigh it.", "At Eu, Ge and N, a coarser mesh of k-points may change the gradient by up to a quarter, or by 0.04 × 10²¹ V/m² where it is small.", "The gradients are those of the magnetic state, whose order, uneven filling of the orbitals or slight distortion can give a site a gradient or an asymmetry that the structure's symmetry forbids. Where it makes a site's atoms differ, the largest is given. Vzz runs from −5.73 to −5.17 at Mn and from +7.42 to +7.80 at Eu. An NQR line leaves out the hyperfine field of that order, which would split it.", "Where the asymmetry is near 1, Vzz's sign and axis say little.", "The remaining notes are on the crystal's structure and ground state.", "In its magnetic order, a distortion shifts atoms by up to 0.03 Å, which is averaged out in the structure that is given."]}, "run_times": {"this_property": ["r²SCAN single point with electric field gradients, 2 runs (10 atoms, spin-polarised): 3.6 min (1,152 k-points) and 7.0 min (2,400 k-points) on 16 vCPUs (Intel Xeon).", "r²SCAN single point (10 atoms, 540 k-points, spin-polarised): 2.9 min on 16 vCPUs (Intel Xeon).", "Together these used 3.6 vCPU-hours."]}}